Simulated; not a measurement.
{"material": "amorphous Al₀.₇Y₀.₃O₁.₅ on monolayer MoTe₂", "family": "amorphous insulators on monolayer channels", "design": {"channel": "MoTe2", "host": "Al", "guest": "Y", "share": 0.3, "nitrogen": 0}, "what": "one periodic stack of amorphous Al₀.₇Y₀.₃O₁.₅ and monolayer MoTe₂, with two interfaces", "formula": "Al45Mo12Y19H8O100Te24", "method": "A stack is periodic, with one perfect trigonal prismatic sheet of 12 formula units between the two faces of a film of the insulator. The film was melted and quenched alone by the learned potential PET-MAD, with every mass set to 25 u, and four hydrogens on each face, which extra anions balance (two H₂O in an oxide). Restraints kept it within 21 Å, the anions apart, and each hydrogen on an anion near its face. That potential, with D3's dispersion, laid the sheet on the film and set the stack's height. Then r²SCAN+rVV10 relaxed its atoms for up to about eight steps at Γ, and r²SCAN at one other k-point lined up the sheet and the film's middle by the potentials at their atoms. The insulator's edges are medians over 6 cells of the glass alone, which PET-MAD quenched and r²SCAN relaxed. They are from PBE0 with 1/ε∞ of exact exchange, in one snapshot of PET-MAD's zero-point and 300 K vibrations. The sheet is cut from the 2H crystal, as r²SCAN+rVV10 relaxes that. Its edges are the free sheet's in HSE06, each moved as spin–orbit coupling moves r²SCAN's. The code is our DFT code, but for the crystal, the spin–orbit shifts and the glass's ε∞, which are VASP's.", "check_against_measurements": {"summary": "This method failed its check, against 20 barriers for holes by photoemission on MoS₂ and WS₂ of one or more layers. A change of insulator was 1.31 eV off (root mean square), where 0.5 was allowed and predicting no change gives 1.28. The values were 1.0 eV off, and the worst, one each of TiO₂ and ZnO, 2.5 eV. Three changes of channel on silica were 0.95 eV off, against 0.57. Six conduction edges by internal photoemission were from 0.4 eV too low to 1.4 eV too high. These figures are from before hydrogen was tethered to the anions in the melt. The channel's gap, which the barrier for electrons subtracts, is unchecked, as are the density, the permittivity and the bonds.", "properties": {}}, "caveats": ["The barriers rest on the dipoles of the film's faces, which the potential and the assumed amount of hydrogen set, and the standard errors leave that out. The potential feels no long-range field, and nothing keeps a film unpolarised. So a stack's barriers are for the film's middle, between faces whose own can differ by 2 eV. An insulator that is grown on a sheet may meet it quite differently, and its screening of the sheet's gap isn't included.", "A stack has a gap if r²SCAN gives it over 0.3 eV at its one k-point. The others are averaged in, and the mean is unsound if they are the majority.", "By our own rule, a cell is partly crystallised if its cations' strongest Bragg peak is over half a perfect crystal's. Glassy ones have 0.15 to 0.4 of it, and some lie between.", "The hybrid's gaps of these glasses can miss those of real films by about 2 eV either way. Silica's is 9.9 eV against a measured 8.9 (Afanas'ev and Stesmans, 2000).", "The quick quench leaves defects in some films, such as molecules of water, or silicon with under four anions."], "this_stack": {"electron_barrier_ev": 1.985, "hole_barrier_ev": 3.218, "r2scan_gap_at_one_k_point_ev": 1.476}, "mean_of_all_stacks": {"electron_barrier_ev": 2.07, "hole_barrier_ev": 3.133, "percent_with_a_gap": 100.0}, "partly_crystallised": false, "strongest_bragg_peak_of_the_cations": 0.173, "closest_pair_across_without_hydrogen": {"atoms": "Te–O", "angstrom": 2.82}, "hydrogens_on_no_anion": 0, "oxygens_with_two_or_more_hydrogens": 0, "quench_ps": 14.7, "structure_from_learned_potential": {"lattice_angstrom": [[12.271, 0.0, 0.0], [-6.135, 10.627, 0.0], [0.0, 0.0, 26.688]], "sites_fractional": [["Mo", 0.1701, 0.6699, 0.0722], ["Te", 0.8368, 0.3365, 0.0033], ["Te", 0.838, 0.3383, 0.1377], ["Mo", 0.3372, 0.0091, 0.0726], ["Te", 0.0064, 0.6704, 0.0029], ["Te", 0.0035, 0.6714, 0.138], ["Mo", 0.1701, 0.1709, 0.0715], ["Te", 0.8383, 0.8383, 0.003], ["Te", 0.8376, 0.8368, 0.1366], ["Mo", 0.338, 0.505, 0.0713], ["Te", 0.0045, 0.1713, 0.0036], ["Te", 0.0035, 0.1715, 0.1384], ["Mo", 0.5086, 0.8394, 0.0727], ["Te", 0.171, 0.5046, 0.0034], ["Te", 0.1707, 0.5035, 0.1386], ["Mo", 0.5056, 0.339, 0.0707], ["Te", 0.1719, 0.0061, 0.0039], ["Te", 0.1682, 0.0048, 0.1396], ["Mo", 0.6707, 0.6704, 0.0697], ["Te", 0.3373, 0.3371, 0.0044], ["Te", 0.338, 0.3371, 0.1386], ["Mo", 0.8379, 0.0051, 0.0708], ["Te", 0.5035, 0.6724, 0.0034], ["Te", 0.5062, 0.6704, 0.1385], ["Mo", 0.6718, 0.1707, 0.0706], ["Te", 0.341, 0.8431, 0.009], ["Te", 0.3383, 0.8398, 0.1391], ["Mo", 0.838, 0.5045, 0.0703], ["Te", 0.504, 0.1713, 0.0039], ["Te", 0.5073, 0.1737, 0.1377], ["Mo", 0.0054, 0.8381, 0.0703], ["Te", 0.6712, 0.504, 0.0025], ["Te", 0.6721, 0.5055, 0.1376], ["Mo", 0.0046, 0.3385, 0.0706], ["Te", 0.6709, 0.0035, 0.0034], ["Te", 0.6743, 0.0068, 0.1394], ["Al", 0.3469, 0.4715, 0.4258], ["Y", 0.8928, 0.5746, 0.4932], ["Al", 0.3377, 0.9947, 0.8009], ["O", 0.114, 0.5364, 0.8049], ["O", 0.7274, 0.2351, 0.8187], ["O", 0.7324, 0.0508, 0.4395], ["O", 0.985, 0.4476, 0.627], ["O", 0.4709, 0.1705, 0.2408], ["Al", 0.7778, 0.1352, 0.6078], ["Al", 0.525, 0.1285, 0.7175], ["O", 0.4364, 0.1872, 0.3311], ["Y", 0.044, 0.0879, 0.8133], ["Y", 0.4252, 0.8781, 0.3354], ["O", 0.2534, 0.7736, 0.3838], ["Al", 0.4683, 0.6951, 0.6804], ["O", 0.5097, 0.1687, 0.6565], ["O", 0.8546, 0.4432, 0.7068], ["O", 0.5472, 0.8483, 0.4035], ["O", 0.1576, 0.0759, 0.4733], ["Y", 0.2503, 0.6854, 0.752], ["Al", 0.4794, 0.2933, 0.6442], ["O", 0.5061, 0.3115, 0.5802], ["Al", 0.6238, 0.0556, 0.8164], ["O", 0.4166, 0.1569, 0.4983], ["O", 0.5154, 0.4107, 0.2812], ["O", 0.6213, 0.5787, 0.5791], ["Al", 0.3804, 0.7886, 0.8511], ["Al", 0.7228, 0.0454, 0.6985], ["O", 0.6847, 0.531, 0.3701], ["O", 0.3217, 0.2574, 0.6576], ["Y", 0.5421, 0.1543, 0.5689], ["O", 0.6187, 0.7193, 0.6649], ["O", 0.6111, 0.2788, 0.406], ["O", 0.9697, 0.8957, 0.6853], ["Al", 0.3587, 0.5007, 0.829], ["Al", 0.7074, 0.4327, 0.7194], ["Al", 0.1206, 0.8617, 0.3309], ["O", 0.1892, 0.7205, 0.5675], ["Al", 0.6125, 0.5721, 0.4343], ["Al", 0.5229, 0.1457, 0.3692], ["Y", 0.1675, 0.9666, 0.7103], ["Al", 0.3334, 0.0929, 0.2792], ["O", 0.9311, 0.2823, 0.4007], ["O", 0.1994, 0.9758, 0.5658], ["O", 0.2367, 0.3961, 0.789], ["O", 0.3464, 0.5389, 0.5559], ["Al", 0.9337, 0.3597, 0.6845], ["O", 0.4929, 0.0991, 0.8249], ["O", 0.1849, 0.9815, 0.8066], ["O", 0.7531, 0.0812, 0.8608], ["O", 0.3014, 0.8393, 0.8116], ["O", 0.373, 0.6543, 0.824], ["Y", 0.0567, 0.5762, 0.876], ["O", 0.8443, 0.1014, 0.5564], ["O", 0.2677, 0.9305, 0.298], ["O", 0.0932, 0.7704, 0.7447], ["O", 0.9999, 0.7046, 0.851], ["O", 0.985, 0.2417, 0.8191], ["Al", 0.7175, 0.5374, 0.6134], ["O", 0.4074, 0.9516, 0.5908], ["Al", 0.4403, 0.667, 0.5179], ["Al", 0.6516, 0.7251, 0.6], ["O", 0.7624, 0.6719, 0.8526], ["O", 0.9999, 0.8975, 0.3186], ["O", 0.8689, 0.4898, 0.4119], ["Al", 0.0743, 0.2846, 0.4104], ["O", 0.1989, 0.4465, 0.4041], ["Y", 0.225, 0.551, 0.6173], ["O", 0.6217, 0.0609, 0.7428], ["Y", 0.8535, 0.7453, 0.3658], ["O", 0.0165, 0.7044, 0.3507], ["O", 0.6471, 0.9964, 0.6379], ["Al", 0.9764, 0.0432, 0.6872], ["O", 0.0562, 0.0844, 0.6285], ["O", 0.9183, 0.9977, 0.2302], ["O", 0.5957, 0.076, 0.3366], ["Al", 0.5105, 0.8871, 0.5963], ["O", 0.6451, 0.2033, 0.4936], ["Y", 0.783, 0.7632, 0.7146], ["O", 0.5162, 0.5728, 0.807], ["O", 0.6254, 0.4302, 0.6637], ["Y", 0.0443, 0.0847, 0.2934], ["Al", 0.7342, 0.936, 0.5438], ["O", 0.138, 0.8443, 0.645], ["Y", 0.0729, 0.5806, 0.3929], ["O", 0.7768, 0.6524, 0.4561], ["O", 0.5695, 0.7745, 0.5587], ["O", 0.7604, 0.8764, 0.4863], ["Y", 0.233, 0.3513, 0.7066], ["O", 0.4629, 0.4987, 0.3814], ["O", 0.1738, 0.9582, 0.3886], ["O", 0.9235, 0.182, 0.2922], ["O", 0.2627, 0.8996, 0.4814], ["O", 0.6044, 0.3975, 0.8373], ["Y", 0.8559, 0.2266, 0.485], ["O", 0.6058, 0.9824, 0.5426], ["O", 0.2261, 0.141, 0.2687], ["O", 0.0479, 0.2362, 0.475], ["O", 0.0918, 0.6479, 0.4673], ["O", 0.1694, 0.6325, 0.6817], ["Al", 0.7332, 0.4161, 0.375], ["Al", 0.6437, 0.5425, 0.8128], ["O", 0.7622, 0.9316, 0.3567], ["Y", 0.7885, 0.1257, 0.3543], ["O", 0.8224, 0.9856, 0.7099], ["O", 0.4778, 0.5864, 0.4698], ["O", 0.6452, 0.6748, 0.3062], ["Al", 0.5596, 0.2735, 0.4686], ["Al", 0.6073, 0.7858, 0.3489], ["O", 0.9417, 0.8608, 0.7879], ["O", 0.8356, 0.6692, 0.648], ["Al", 0.0542, 0.8131, 0.8031], ["O", 0.9295, 0.3852, 0.8856], ["Al", 0.1913, 0.2272, 0.6127], ["Al", 0.2255, 0.7426, 0.5036], ["O", 0.7449, 0.2516, 0.5908], ["O", 0.666, 0.7284, 0.4005], ["O", 0.7036, 0.3527, 0.314], ["O", 0.0509, 0.3653, 0.7244], ["Al", 0.7138, 0.8973, 0.4235], ["O", 0.8125, 0.5069, 0.5739], ["O", 0.8868, 0.972, 0.8594], ["O", 0.5974, 0.2821, 0.747], ["O", 0.3665, 0.0318, 0.7365], ["Al", 0.2426, 0.8709, 0.5947], ["O", 0.3188, 0.4229, 0.8852], ["Al", 0.267, 0.9042, 0.4156], ["O", 0.922, 0.4118, 0.5178], ["Y", 0.9883, 0.8802, 0.5981], ["Al", 0.5614, 0.5178, 0.3326], ["O", 0.1609, 0.345, 0.6321], ["Y", 0.0052, 0.644, 0.6741], ["O", 0.7957, 0.8644, 0.5874], ["O", 0.5392, 0.8855, 0.8325], ["O", 0.9383, 0.8908, 0.4255], ["Y", 0.5301, 0.9658, 0.465], ["O", 0.944, 0.7806, 0.5259], ["Al", 0.5579, 0.2836, 0.2852], ["O", 0.0971, 0.124, 0.7329], ["Al", 0.8586, 0.8064, 0.4805], ["Al", 0.8597, 0.2485, 0.8517], ["Y", 0.4404, 0.4181, 0.5335], ["Al", 0.8708, 0.4036, 0.5789], ["O", 0.4991, 0.7751, 0.3052], ["Al", 0.1769, 0.2244, 0.4934], ["O", 0.4686, 0.7612, 0.7383], ["Al", 0.2599, 0.0372, 0.507], ["O", 0.7214, 0.5642, 0.7537], ["O", 0.4276, 0.0143, 0.4068], ["O", 0.3431, 0.5421, 0.6857], ["O", 0.271, 0.7172, 0.9001], ["O", 0.3088, 0.3424, 0.4635], ["Al", 0.5342, 0.7428, 0.7943], ["Al", 0.8154, 0.8293, 0.8289], ["Al", 0.6058, 0.2695, 0.8139], ["O", 0.6957, 0.7998, 0.7866], ["O", 0.377, 0.7588, 0.495], ["O", 0.8387, 0.1946, 0.6703], ["O", 0.2429, 0.243, 0.5523], ["Al", 0.0855, 0.3858, 0.7886], ["O", 0.4147, 0.7516, 0.6319], ["O", 0.0794, 0.1515, 0.3816], ["O", 0.5758, 0.4259, 0.472], ["Al", 0.0848, 0.0258, 0.4132], ["H", 0.8847, 0.1421, 0.2606], ["H", 0.6196, 0.6882, 0.2736], ["H", 0.4274, 0.3663, 0.2711], ["H", 0.8663, 0.9087, 0.2356], ["H", 0.2855, 0.7568, 0.9329], ["H", 0.3773, 0.4421, 0.9121], ["H", 0.7914, 0.0262, 0.865], ["H", 0.8398, 0.6661, 0.8584]]}, "structure_after_r2scan": {"lattice_angstrom": [[12.271, 0.0, 0.0], [-6.135, 10.627, 0.0], [0.0, 0.0, 26.688]], "sites_fractional": [["Mo", 0.1857, 0.6416, 0.0745], ["Te", 0.8672, 0.3232, 0.0115], ["Te", 0.8665, 0.3225, 0.134], ["Mo", 0.3687, 0.0097, 0.0745], ["Te", 0.0349, 0.6562, 0.0035], ["Te", 0.0334, 0.6577, 0.1438], ["Mo", 0.1844, 0.1415, 0.0738], ["Te", 0.8681, 0.8239, 0.0112], ["Te", 0.8671, 0.8228, 0.1328], ["Mo", 0.3682, 0.5078, 0.0735], ["Te", 0.0351, 0.1584, 0.0025], ["Te", 0.0333, 0.158, 0.1441], ["Mo", 0.5537, 0.8243, 0.0741], ["Te", 0.2012, 0.492, 0.0033], ["Te", 0.2006, 0.4894, 0.1441], ["Mo", 0.5509, 0.3234, 0.0733], ["Te", 0.2025, 0.9927, 0.0032], ["Te", 0.2001, 0.991, 0.1446], ["Mo", 0.6844, 0.64, 0.0723], ["Te", 0.3678, 0.3242, 0.0129], ["Te", 0.3677, 0.3239, 0.135], ["Mo", 0.8686, 0.0073, 0.0728], ["Te", 0.5342, 0.6577, 0.0024], ["Te", 0.536, 0.6568, 0.1439], ["Mo", 0.6856, 0.1399, 0.0716], ["Te", 0.3709, 0.8269, 0.0165], ["Te", 0.3702, 0.826, 0.1362], ["Mo", 0.8667, 0.5057, 0.0731], ["Te", 0.5338, 0.157, 0.0024], ["Te", 0.5393, 0.1576, 0.1434], ["Mo", 0.0513, 0.8244, 0.0727], ["Te", 0.7003, 0.4891, 0.0022], ["Te", 0.7005, 0.4901, 0.1435], ["Mo", 0.0506, 0.3247, 0.0729], ["Te", 0.702, 0.9889, 0.0019], ["Te", 0.7038, 0.993, 0.1437], ["Al", 0.3392, 0.4746, 0.4255], ["Y", 0.8852, 0.5762, 0.4924], ["Al", 0.3333, 0.9974, 0.8006], ["O", 0.1116, 0.542, 0.8049], ["O", 0.7234, 0.2398, 0.8178], ["O", 0.7262, 0.0551, 0.4389], ["O", 0.9798, 0.4515, 0.6269], ["O", 0.448, 0.1811, 0.2374], ["Al", 0.7747, 0.1394, 0.6075], ["Al", 0.5207, 0.1311, 0.7168], ["O", 0.424, 0.1866, 0.3293], ["Y", 0.0371, 0.0912, 0.813], ["Y", 0.4154, 0.8786, 0.3336], ["O", 0.2462, 0.7733, 0.3831], ["Al", 0.4632, 0.6974, 0.6801], ["O", 0.506, 0.1715, 0.6558], ["O", 0.8495, 0.4462, 0.707], ["O", 0.5425, 0.8527, 0.4032], ["O", 0.152, 0.0786, 0.4726], ["Y", 0.246, 0.6897, 0.7524], ["Al", 0.4753, 0.2957, 0.6433], ["O", 0.5014, 0.3142, 0.5792], ["Al", 0.6197, 0.0598, 0.8162], ["O", 0.4104, 0.1559, 0.4974], ["O", 0.5055, 0.4186, 0.2806], ["O", 0.6159, 0.5819, 0.579], ["Al", 0.3771, 0.7947, 0.8524], ["Al", 0.7187, 0.0486, 0.698], ["O", 0.6739, 0.5316, 0.3701], ["O", 0.3177, 0.2607, 0.657], ["Y", 0.5379, 0.1568, 0.5678], ["O", 0.6141, 0.7228, 0.6647], ["O", 0.6022, 0.2775, 0.4047], ["O", 0.9648, 0.8974, 0.6853], ["Al", 0.3552, 0.5046, 0.8302], ["Al", 0.702, 0.4354, 0.7191], ["Al", 0.1107, 0.8629, 0.3293], ["O", 0.1826, 0.723, 0.5668], ["Al", 0.6043, 0.5748, 0.4334], ["Al", 0.5125, 0.1465, 0.367], ["Y", 0.1635, 0.9706, 0.71], ["Al", 0.3158, 0.0941, 0.2781], ["O", 0.9231, 0.2856, 0.4012], ["O", 0.1925, 0.9767, 0.5649], ["O", 0.2343, 0.4038, 0.7886], ["O", 0.3413, 0.5417, 0.5561], ["Al", 0.9291, 0.3636, 0.6845], ["O", 0.4885, 0.1023, 0.8245], ["O", 0.1809, 0.9854, 0.8054], ["O", 0.7481, 0.0873, 0.8612], ["O", 0.2966, 0.8422, 0.8119], ["O", 0.3706, 0.6589, 0.827], ["Y", 0.0539, 0.5835, 0.8758], ["O", 0.8385, 0.1041, 0.5557], ["O", 0.258, 0.9317, 0.2967], ["O", 0.0895, 0.7748, 0.7444], ["O", 0.9939, 0.7085, 0.85], ["O", 0.9806, 0.2462, 0.8183], ["Al", 0.7125, 0.5406, 0.613], ["O", 0.402, 0.9544, 0.5899], ["Al", 0.4343, 0.67, 0.518], ["Al", 0.6464, 0.7285, 0.5998], ["O", 0.7577, 0.6753, 0.8518], ["O", 0.9856, 0.8921, 0.3179], ["O", 0.8585, 0.4915, 0.4105], ["Al", 0.0656, 0.2856, 0.41], ["O", 0.1907, 0.4475, 0.4037], ["Y", 0.2197, 0.5522, 0.6175], ["O", 0.6176, 0.0643, 0.7421], ["Y", 0.8461, 0.7424, 0.366], ["O", 0.0101, 0.7052, 0.35], ["O", 0.6433, 0.0003, 0.637], ["Al", 0.9722, 0.0452, 0.6869], ["O", 0.0521, 0.085, 0.6281], ["O", 0.8895, 0.9894, 0.2322], ["O", 0.5862, 0.0771, 0.3347], ["Al", 0.5054, 0.8904, 0.5958], ["O", 0.6408, 0.2084, 0.493], ["Y", 0.7781, 0.7661, 0.7147], ["O", 0.5119, 0.5763, 0.8074], ["O", 0.6208, 0.433, 0.6631], ["Y", 0.0175, 0.0759, 0.294], ["Al", 0.7281, 0.9393, 0.5434], ["O", 0.1337, 0.8474, 0.6448], ["Y", 0.0645, 0.5809, 0.3918], ["O", 0.7675, 0.6535, 0.4561], ["O", 0.5636, 0.7776, 0.5587], ["O", 0.754, 0.8798, 0.4858], ["Y", 0.2287, 0.3541, 0.7064], ["O", 0.4562, 0.505, 0.3812], ["O", 0.1643, 0.958, 0.3874], ["O", 0.9224, 0.1999, 0.2944], ["O", 0.2547, 0.9002, 0.48], ["O", 0.5982, 0.3998, 0.8369], ["Y", 0.8496, 0.2303, 0.4846], ["O", 0.5996, 0.9848, 0.5414], ["O", 0.1994, 0.1307, 0.2711], ["O", 0.0416, 0.2384, 0.4747], ["O", 0.0838, 0.649, 0.4665], ["O", 0.1659, 0.6367, 0.6818], ["Al", 0.7217, 0.4161, 0.3736], ["Al", 0.639, 0.5456, 0.8127], ["O", 0.7577, 0.9391, 0.3561], ["Y", 0.7796, 0.1305, 0.3542], ["O", 0.8186, 0.9891, 0.7095], ["O", 0.4723, 0.5894, 0.47], ["O", 0.6443, 0.6819, 0.3063], ["Al", 0.5526, 0.2748, 0.4676], ["Al", 0.6038, 0.792, 0.3481], ["O", 0.936, 0.8641, 0.7872], ["O", 0.8312, 0.6722, 0.6475], ["Al", 0.0497, 0.8181, 0.8027], ["O", 0.9279, 0.3919, 0.8846], ["Al", 0.1863, 0.229, 0.6124], ["Al", 0.2179, 0.7437, 0.5027], ["O", 0.7411, 0.2549, 0.5901], ["O", 0.661, 0.7333, 0.3998], ["O", 0.6864, 0.3525, 0.3125], ["O", 0.0475, 0.3711, 0.7242], ["Al", 0.7093, 0.902, 0.4229], ["O", 0.8067, 0.5098, 0.5732], ["O", 0.8813, 0.9761, 0.8585], ["O", 0.5916, 0.2844, 0.7464], ["O", 0.3626, 0.0328, 0.7361], ["Al", 0.2371, 0.8733, 0.5941], ["O", 0.3142, 0.4213, 0.8852], ["Al", 0.2581, 0.9041, 0.4141], ["O", 0.9171, 0.4157, 0.5175], ["Y", 0.9821, 0.8806, 0.5978], ["Al", 0.5539, 0.5246, 0.3321], ["O", 0.1533, 0.345, 0.6324], ["Y", 0.0017, 0.6486, 0.6748], ["O", 0.7903, 0.8677, 0.587], ["O", 0.535, 0.8901, 0.8316], ["O", 0.9304, 0.891, 0.4253], ["Y", 0.5233, 0.9685, 0.4636], ["O", 0.9361, 0.7816, 0.5254], ["Al", 0.5408, 0.287, 0.2832], ["O", 0.0928, 0.1269, 0.7325], ["Al", 0.8502, 0.8077, 0.4802], ["Al", 0.8557, 0.2542, 0.8512], ["Y", 0.4353, 0.4218, 0.5331], ["Al", 0.8662, 0.4076, 0.5786], ["O", 0.4918, 0.7762, 0.3054], ["Al", 0.1712, 0.2272, 0.4929], ["O", 0.4598, 0.7585, 0.7388], ["Al", 0.253, 0.0379, 0.5062], ["O", 0.7155, 0.5666, 0.7533], ["O", 0.4186, 0.0145, 0.4048], ["O", 0.3398, 0.543, 0.6831], ["O", 0.2679, 0.731, 0.9018], ["O", 0.3026, 0.346, 0.4632], ["Al", 0.5289, 0.7462, 0.7951], ["Al", 0.8102, 0.8327, 0.8286], ["Al", 0.6004, 0.2723, 0.8135], ["O", 0.6902, 0.803, 0.7863], ["O", 0.37, 0.7604, 0.4946], ["O", 0.8341, 0.1984, 0.6701], ["O", 0.2379, 0.2463, 0.5519], ["Al", 0.0821, 0.3912, 0.7884], ["O", 0.4106, 0.7563, 0.6322], ["O", 0.0667, 0.1497, 0.3818], ["O", 0.5677, 0.4269, 0.4708], ["Al", 0.0764, 0.0261, 0.4129], ["H", 0.8936, 0.1948, 0.2603], ["H", 0.6273, 0.6968, 0.2723], ["H", 0.4222, 0.3844, 0.2661], ["H", 0.8543, 0.9003, 0.2272], ["H", 0.2944, 0.7527, 0.9366], ["H", 0.3696, 0.4283, 0.9119], ["H", 0.7841, 0.0309, 0.8657], ["H", 0.8359, 0.6708, 0.8576]]}, "definitions": "The barrier for holes is the channel's valence edge less the insulator's, and that for electrons is the insulator's conduction edge less the channel's. By our own rule, the glass's valence edge passes over one filled level for every 20 anions, which in oxides usually puts it 0.2 to 0.7 eV under the highest, and with nitrogen can put it further. Its conduction edge passes over up to as many empty levels that are spread over fewer than ten atoms.", "run_times": ["r²SCAN and HSE06 on the channel in our DFT code, 2 runs (3 to 12 atoms): 17 to 235 s each on 16 vCPUs (AMD EPYC, Intel Xeon).", "melt, quench and vibrations of the glass with PET-MAD, 6 runs (115 atoms): 1,015 to 2,264 s each on 4 vCPUs (AMD EPYC, Intel Xeon).", "r²SCAN relaxation of the glass in our DFT code, 6 runs (115 atoms): 102 to 998 s each on 16 vCPUs (AMD EPYC, Intel Xeon).", "levels of the glass in our DFT code, once with HSE06 and twice with dielectric-dependent PBE0, 6 runs (115 atoms): 194 to 282 s each on 16 vCPUs (AMD EPYC, Intel Xeon).", "melt and quench of the film with PET-MAD, 16 runs (172 atoms): 1,478 to 4,420 s each on 4 vCPUs (AMD EPYC, Intel Xeon).", "relaxation of the sheet on the film with PET-MAD and D3, 16 runs (208 atoms): 349 to 1,325 s each on 4 vCPUs (AMD EPYC, Intel Xeon).", "r²SCAN+rVV10 relaxation of the stack in our DFT code, 16 runs (208 atoms): 93 to 242 s each on 16 vCPUs (AMD EPYC, Intel Xeon)."]}